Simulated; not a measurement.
{"formula": "CaBi2F8", "space_group": "I4/mmm", "property": "relaxed structure and formation energy", "method": {"name": "r²SCAN", "program": "dft", "known_error": "On oxides and halides in our tests, it missed measured formation enthalpies by 0.07 eV per atom and volumes by 1% on average. Its competing phases and elements may have used any of our builds. Put on one zero, their energies agreed within 0.13 meV per atom in nine of ten, but about one magnetic run in fifty ended in another state."}, "notes": ["A learned potential took the relaxation's first steps, and DFT finished it. No distortion of lower symmetry was looked for, except any that an order of spins or orbitals brings, so the crystal may be unstable against one.", "The values with spin–orbit coupling rest on a further run, with no atom moved. All the others leave it out. In our tests on four compounds of Pb, formation energies lay 0.12 eV per atom below measured enthalpies on average without the coupling, and 0.03 below with it.", "The hull is built from a list of measured and predicted phases of these elements, in the same method. Most of those were relaxed by a learned potential and then loosely by DFT, which in a few left the potential's cell as it was.", "Without spin–orbit coupling, which lowers free atoms of Tl, Pb, Bi and Po, the cohesive energy is too high.", "The formation energy is relative to fcc Ca, rhombohedral Bi and F₂ molecules.", "Our list of phases has no other structure of this formula, so none was compared.", "Without spin–orbit coupling, the gap in r²SCAN of a compound of Pb, Bi or Po can be far wider than the real one, as it is in PbTe and Bi₂Te₃.", "With spin–orbit coupling a gap in r²SCAN is usually too narrow, so it needn't be nearer the real one than the gap without."], "values": {"formation_energy_eV_per_atom": -2.986, "energy_above_hull_meV_per_atom": 72, "cohesive_energy_eV_per_atom": 4.23, "band_gap_eV": 4.28, "gap_is_direct": false, "least_direct_gap_eV": 4.53, "density_g_per_cm3": 5.85, "volume_Å3_per_atom": 15.74, "magnetic_order": "none", "formation_energy_with_spin_orbit_eV_per_atom": -2.873, "band_gap_with_spin_orbit_eV": 3.7, "least_direct_gap_with_spin_orbit_eV": 3.94, "dimensions_of_bonding": 3, "is_polar": false, "nearest_neighbours_Å": {"Bi–F": 2.37, "Ca–F": 2.37}, "neighbours": {"Ca": "8 F at 2.37 Å [CaF₈ cube]", "Bi": "8 F at 2.37 Å [BiF₈ cube]", "F": "1 Ca at 2.37 Å and 2 Bi at 2.37 Å"}, "shortest_distances_of_other_pairs_Å": {"Ca–Bi": 3.94, "Bi–Bi": 3.95}, "lowest_mixture_of_other_formulas": [{"formula": "BiF3", "space_group": "Pnma", "share_of_atoms": 0.727, "formation_energy_eV_per_atom": -2.612, "structure_is_from": "the Materials Project"}, {"formula": "CaF2", "space_group": "Fm-3m", "share_of_atoms": 0.273, "formation_energy_eV_per_atom": -4.245, "structure_is_from": "the Materials Project"}], "energy_above_that_mixture_meV_per_atom": 72}, "structure": {"cell": {"a": 5.586, "c": 11.094}, "sites": [["Ca", "2a", 0, 0, 0], ["Bi", "4d", 0, 0.5, 0.25], ["F", "16m", 0.2358, 0.2358, 0.1317]], "relaxed_in": "r²SCAN", "before_relaxation": {"source": "a calculated one, made by putting other elements into a structure from the Materials Project or the Crystallography Open Database and relaxing it with the learned potential PET-OMat", "space_group": "I4/mmm", "cell": {"a": 5.632, "c": 11.244}, "sites": [["Ca", "2a", 0, 0, 0], ["Bi", "4d", 0, 0.5, 0.25], ["F", "16m", 0.2365, 0.2365, 0.1323]]}}, "notes_on_the_results": {"notes": ["Through its 8 F, Ca shares edges with 8 Bi. Through its 8 F, Bi shares edges with 4 Ca and 4 Bi.", "No moments survive from a start with parallel spins.", "The band gap is indirect, from Γ to the zone-boundary point k = (0, 0, 1). The least direct gap lies at the zone-boundary point k = (0, 0, 1). Here k is in the reciprocal axes of the conventional cell."]}, "run_times": {"relaxation_and_ground_state": ["r²SCAN single point, 3 runs (11 atoms): from 4 s (32 k-points) to 8 s (245 k-points) on 4 vCPUs (AMD EPYC), summing to 20 s.", "r²SCAN relaxation (11 atoms, 75 k-points, 6 steps): 9 s on 4 vCPUs (AMD EPYC).", "r²SCAN single point with band energies, 2 runs (11 atoms, 75 k-points): 8 s (bands at 39 k-points) and 8 s (bands at 12 k-points) on 4 vCPUs (AMD EPYC).", "r²SCAN+SOC single point with band energies (11 atoms, 32 k-points, bands at 9 k-points): 9 s on 4 vCPUs (AMD EPYC).", "r²SCAN+SOC single point with band energies (11 atoms, 32 k-points, with a search for the band edges over many further k-points): 9 s on 16 vCPUs (AMD EPYC).", "Together these used 6.0 vCPU-minutes."]}}